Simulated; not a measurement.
{"formula": "Ni2PdZn4", "space_group": "I4/mmm", "property": "orbital make-up of the electronic states", "method": {"name": "r²SCAN, with Löwdin's projections of the states", "program": "our DFT code", "known_error": "In our tests on 61 crystals, our DFT code and VASP agreed within 0.05 eV on a centre and 1 point on a share nine times in ten, but another choice of orbitals often changes a share by 10 to 60% of itself, and typically moves a centre by 0.1 eV, or by 0.3 for an early metal's d and 0.7 for a metal's p."}, "notes": ["Our DFT code projects the states on free atoms' orbitals, made orthogonal by Löwdin's method, and our own script averages over energy, so counts and shares are approximate.", "A shell's centre is the mean energy of the middle 80% of its filled states, over all its element's atoms, and its marks are the means around their 10% and 90% points. Its count includes its share of the bonds, so a formally empty shell has one too.", "In our tests against measurement (in arXiv:1505.05245 and arXiv:2007.11150), r²SCAN put the d states of Zn and Cd 1.6 to 3.2 eV too high.", "Energies are from the Fermi level, and states are counted down to −12 eV, or −17 for Zn 3d. A shell may have gaps between its marks, so its centre is a mean and needn't be a level. Weight in a distant band can pull a mark far out, and the centre too.", "Densities of states are of both spins, and are converged to about 5%, except beside narrow peaks and in dips. Those at the Fermi level are averaged over about 0.1 eV, so beside a steep edge they take in its tail."], "caution": "Some of these results are doubtful; see the notes after them.", "values": {"filled_shells": {"Ni 3d": {"electrons_per_atom": 9.1, "centre_eV": -1.75, "lower_mark_eV": -3.1, "upper_mark_eV": -1.0}, "Pd 4d": {"electrons_per_atom": 9.6, "centre_eV": -3.73, "lower_mark_eV": -6.1, "upper_mark_eV": -2.0}, "Zn 3d": {"electrons_per_atom": 10.0, "centre_eV": -7.4, "lower_mark_eV": -7.9, "upper_mark_eV": -6.7}}, "states_at_the_fermi_level_per_eV_per_atom": 0.35, "mean_states_per_eV_per_atom_in_ranges_from_the_fermi_level": {"−1.5 to 0 eV": 0.81, "−0.3 to 0 eV": 0.42, "0 to 0.3 eV": 0.33, "0 to 1.5 eV": 0.33}, "shares_at_the_fermi_level_percent": {"Ni 3d": 42, "Pd 4d": 5, "Zn 3d": 1, "the rest": 52}, "states_at_the_fermi_level_per_eV_per_atom_of_its_element": {"Ni 3d": 0.52, "Pd 4d": 0.13, "Zn 3d": 0.006}}, "structure": {"cell": {"a": 5.938, "c": 5.458}, "sites": [["Ni", "4c", 0, 0.5, 0], ["Pd", "2a", 0, 0, 0], ["Zn", "8f", 0.25, 0.25, 0.25]], "relaxed_in": "r²SCAN", "starting_structure": "a calculated one from the Alexandria database"}, "ground_state": {"method": "r²SCAN", "program": "our DFT code", "energy_above_hull_meV_per_atom": 75, "magnetic_order": "none"}, "notes_on_the_results": {"notes": ["Within 1.5 eV of the Fermi level the density of states, per eV and atom and averaged over about 0.1 eV, is highest (2.33) at the lower end of that range. Within 1.5 eV of the Fermi level it is lowest (0.26) at +0.35 eV.", "The rest of the states lies in shells that aren't named, such as most elements' outer s, or in no orbital, as between the atoms. At the Fermi level it is so large that the named shells are a poor description. Most metals' empty p shells aren't projected on, so their neighbours' counts and shares take in part of that weight."]}, "run_times": {"this_property": ["Our DFT code, r²SCAN single point with density of states (7 atoms, 9×9×9 k-mesh, 16×16×16 k-mesh for the density of states): 14 s on 16 vCPUs (AMD EPYC)."]}}